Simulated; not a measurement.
{"material": "amorphous Si₇₇Zn₂₃ oxide", "nominal_atomic_percent": {"O": 63.9, "Si": 27.8, "Zn": 8.3}, "how_its_cells_were_made": "The learned potential PET-MAD-S 1.6 cooled 6 melts of about 101 atoms (starting temperature 3800 to 4300 K) at 83 to 96 K/ps, with its pressure corrected to DFT's, to 45% of their starting temperature, and then to 300 K in a few ps. VASP, in r²SCAN+rVV10 without spin, then relaxed each glass's atoms and volume at 0 K. Springs kept the hot anions from pairing. So fast a quench leaves more disorder than a real glass has, and the composition may really crystallise or unmix.", "cell": "Number 6 of 6. One cell's values scatter about the glass's.", "atoms_in_the_cell": {"O": 64, "Si": 28, "Zn": 8}, "structure": {"method": "A learned potential's quench, last relaxed in r²SCAN+rVV10 by our DFT code.", "cubic_cell_side_angstrom": 11.53, "positions_angstrom": {"O": [[3.48, 1.01, 3.92], [10.64, 3.97, 7.36], [2.83, 4.98, 1.74], [10.26, 4.31, 4.81], [3.44, 3.51, 11.12], [8.06, 2.07, 11.1], [9.56, 6.12, 11.12], [3.21, 2.02, 6.31], [5.64, 9.4, 6.56], [6.94, 11.51, 0.59], [8.69, 6.61, 8.61], [5.4, 4.91, 5.65], [6.19, 8.35, 4.19], [11.3, 0.16, 3.15], [8.07, 9.72, 5.54], [1.01, 9.58, 4.28], [7.23, 2.24, 2.08], [5.04, 7.24, 1.99], [11.11, 2.84, 9.82], [1.29, 0.47, 5.31], [7.7, 4.86, 6.81], [5.69, 9.77, 2.01], [4.64, 8.12, 10.04], [10.18, 5.28, 2.33], [9.79, 6.35, 6.33], [8.17, 4.37, 9.78], [4.39, 5.47, 9.69], [7.41, 3.96, 4.23], [10.45, 10.85, 5.52], [3.25, 4.57, 4.29], [4.71, 0.72, 1.65], [0.98, 3.88, 0.28], [9.23, 0.64, 1.51], [9.89, 3.71, 0.4], [1.86, 6.68, 3.3], [4.21, 10.33, 8.58], [7.32, 7.4, 6.4], [3.44, 6.85, 5.71], [4.07, 2.98, 8.64], [1.73, 8.51, 1.22], [0.62, 5.21, 9.05], [0.73, 5.64, 5.96], [6.99, 6.75, 10.57], [7.77, 5.33, 1.24], [0.18, 8.18, 10.57], [0.85, 4.13, 3.26], [1.47, 2.93, 8.06], [4.79, 10.5, 11.15], [3.14, 4.6, 6.91], [3.64, 11.0, 6.09], [5.9, 3.41, 10.45], [2.46, 9.56, 10.39], [2.59, 6.95, 11.04], [11.44, 1.61, 0.78], [3.63, 8.91, 3.43], [2.74, 7.28, 8.46], [5.8, 0.4, 7.32], [2.22, 11.43, 1.79], [8.39, 0.52, 6.8], [2.72, 2.45, 1.86], [6.69, 2.52, 6.15], [8.42, 0.4, 4.19], [10.24, 2.6, 2.94], [7.36, 2.12, 8.62]], "Si": [[10.78, 4.1, 3.32], [2.88, 0.73, 5.39], [2.13, 5.11, 3.27], [8.84, 11.14, 5.5], [10.61, 1.19, 2.13], [4.04, 9.65, 10.02], [4.83, 10.66, 7.14], [7.85, 1.25, 0.95], [2.95, 3.08, 7.47], [0.23, 10.99, 4.58], [8.24, 5.97, 10.02], [4.45, 3.87, 9.94], [6.78, 4.1, 5.73], [2.48, 3.65, 0.85], [0.16, 3.73, 8.58], [3.24, 0.97, 2.3], [6.8, 8.74, 5.65], [8.34, 6.34, 7.03], [5.48, 11.0, 0.98], [7.08, 1.36, 7.24], [5.13, 8.6, 2.98], [1.64, 8.39, 11.15], [9.36, 5.13, 0.93], [3.84, 5.32, 5.6], [10.79, 5.08, 6.14], [3.6, 6.89, 9.72], [11.23, 2.95, 11.43], [7.38, 2.98, 9.97]], "Zn": [[8.01, 2.13, 3.94], [1.96, 9.81, 2.57], [7.04, 4.08, 2.37], [2.32, 8.02, 4.67], [6.25, 6.86, 0.65], [1.79, 6.23, 7.34], [3.0, 7.09, 1.65], [11.32, 6.5, 10.05]]}}, "density": {"method": "The volume that VASP's r²SCAN+rVV10 gave after the learned potential's quench.", "known_error": "It was 4% from the measured density (root mean square) in 45 oxide glasses and dense films.", "caution": "Some of these results are doubtful; see the notes after them.", "g_per_cm3": 2.53, "notes_on_the_results": {"caution": ["In this cell, 9.4% of the volume lies over 2.2 Å from any atom, where another cell of this glass has 3%. Such holes can put the density, the conductivity and the dielectric constants far under a dense film's."]}}, "thermal_conductivity": {"method": "Calculated by the harmonic theory of Allen and Feldman, in r²SCAN+rVV10 without spin, by our plane-wave PAW DFT code. That relaxed the cell's atoms again at its volume, to 0.003 eV/Å, and found its force constants by perturbation theory, at 500 eV and Γ. They were interpolated to 4×4×4 wavevectors, with the long-ranged forces of the Born charges. A mode's diffusivity sums its couplings to the others by the heat flux, and we gave that sum's delta function a Gaussian's standard deviation of 1.4 meV, which is four spacings of the lower half of the modes. The modes have Bose–Einstein statistics, and the structure is frozen at every temperature. Anharmonicity, the long free paths of sound waves, any electrons' heat and a film's interfaces are left out.", "known_error": "It usually reads low, and it failed its check on films. For about 55 bulk oxide glasses at room temperature, it gave a median 0.8 of the measured value, and 0.65 to 1.1 for eight in ten. About a quarter of those were measured as diffusivities, which we multiplied by our own heat capacities. For 19 oxide and nitride films the median was 0.8 too, but that range was 0.5 to 1.6, and it predicted the changes between one laboratory's films no better than assuming none. In–Zn and In–Ga–Zn oxides read 0.45 to 0.75, and no oxide of Hf or Zr could be checked. Other temperatures are nearly unchecked, and the cold values can be much lower still, as Si₃N₄'s was at 100 K.", "at_300_k_w_per_m_k": 0.855, "along_x_y_and_z_at_300_k_w_per_m_k": [0.794, 0.71, 1.06], "by_temperature_w_per_m_k": {"100 K": 0.464, "150 K": 0.621, "200 K": 0.726, "250 K": 0.8, "300 K": 0.855, "400 K": 0.929, "500 K": 0.974, "600 K": 1.0}}, "dielectric_response": {"method": "Perturbation theory in r²SCAN+rVV10 by our DFT code, on a shifted 2×2×2 mesh, with the ions' part from the harmonic modes at Γ. One soft mode can dominate that part in a cell.", "known_error": "These weren't themselves checked against measurements. In 356 oxide cells both constants were a median 2% above those of a method in VASP, whose static constant erred by about 25% against measured oxides. That one was 1.6 to 1.8 times too high for five of nine films with much La or Zr, and only 0.4 to 0.6 of the four highest measured constants, those of Nb₂O₅, SrTa₂O₆, LaLuO₃ and a bismuth borate.", "electronic_dielectric_constant": 2.24, "static_dielectric_constant": 6.08, "mean_born_charges_e": {"O": -1.64, "Si": 3.22, "Zn": 1.87}}, "run_times": ["r²SCAN+rVV10 relaxation, perturbation theory with a field and Allen–Feldman sums in our DFT code (100 atoms): 475 s on 16 vCPUs (AMD EPYC)."]}